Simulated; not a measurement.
{"formula": "As2S3", "space_group": "C2/m", "property": "effective masses", "method": {"name": "r²SCAN+rVV10 without spin–orbit coupling or phonons, as the bare bands' conductivity masses, averaged over each edge's carriers at 300 K", "program": "The DFT code and BoltzTraP2 26.3.1", "known_error": "In our tests against HSE06 with spin–orbit coupling, r²SCAN's mean masses were 8% off for the electrons of 12 semiconductors and 13% off for the holes of nine, which were mostly too light."}, "notes": ["A carrier's mass is the harmonic mean over directions.", "The distance to the next band is the least at one k-point, among the states within 0.1 eV of the edge.", "Coordinates of k are in the reciprocal axes of the conventional cell."], "caution": "The crystal's structure or ground state is in some doubt; see the notes after the results.", "values": {"electron_mass_mₑ": 0.45, "electron_masses_by_direction_mₑ": {"along b": 0.18, "at 6° from [101]": 1.4, "at 15° from [10−1]": 2.8}, "electron_density_of_states_mass_mₑ": 1.3, "effective_density_of_conduction_states_at_300_K_per_cm3": 3.7e+19, "conduction_bottom_at": "near k = (0.12, 0, 0.37)", "distance_to_the_next_conduction_band_eV": 0.05, "hole_mass_mₑ": 0.7, "hole_masses_by_direction_mₑ": {"along b": 0.35, "at 10° from the normal to the ab plane": 1.2, "at 10° from a": 1.7}, "hole_density_of_states_mass_mₑ": 1.9, "effective_density_of_valence_states_at_300_K_per_cm3": 6.8e+19, "valence_top_at": "near k = (0, 0.22, 0.5)", "distance_to_the_next_valence_band_eV": 0.17}, "structure": {"cell": {"a": 13.394, "b": 3.557, "c": 9.2, "beta": 95.42}, "sites": [["As", "4i", 0.1124, 0, 0.4292], ["As", "4i", 0.2965, 0, 0.8665], ["S", "4i", 0.139, 0, 0.9547], ["S", "4i", 0.2621, 0, 0.3308], ["S", "4i", 0.468, 0, 0.7059]], "relaxed_in": "r²SCAN+rVV10", "starting_structure": "a calculated one from the Open Quantum Materials Database"}, "ground_state": {"method": "r²SCAN+rVV10", "program": "dft", "energy_above_hull_meV_per_atom": 61, "magnetic_order": "none"}, "notes_on_the_results": {"notes": ["The remaining notes are on the crystal's structure and ground state.", "The crystal lies 61 meV per atom above another structure of this formula, a measured one (COD 9008211) in space group P2_1/c, whose strongest bonds, judged by their lengths, form layers.", "At its size, the gap in r²SCAN+rVV10 is typically 20 to 40% too narrow, by our tests, and can be under half the real one."]}, "run_times": {"this_property": ["r²SCAN+rVV10 single point with band energies, 5 runs (10 atoms, 108 k-points): from 8 s (bands at 255 k-points) to 16 s (bands at 278 k-points) on 16 vCPUs (AMD EPYC), summing to 57 s.", "r²SCAN+rVV10 single point with band energies (10 atoms, 108 k-points, bands at 2 k-points): 12 s on 4 vCPUs (AMD EPYC).", "BoltzTraP2, band interpolation and Boltzmann transport (10 atoms, 4 bands, 562 irreducible k-points): 5 s on 4 vCPUs (Intel Xeon).", "Together these used 16 vCPU-minutes."]}}